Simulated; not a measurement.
{"formula": "TbZrSb", "space_group": "I4/mmm", "property": "phonon spectrum", "method": {"name": "harmonic phonons by finite displacements in r²SCAN+rVV10", "program": "Our DFT code for the forces and phonopy 4.13 for the interpolation, with our own scripts for the force constants and sums", "known_error": "In our tests of r²SCAN, 11 of 136 crystals with a measured structure had an imaginary mode, and in 7 crystals whose lowest mode was at 20i to 73i cm⁻¹, VASP's lay within 9 cm⁻¹ of it."}, "notes": ["The force constants are from frozen waves at 10 distinct wavevectors, on a superlattice that is at least 12 Å across. The softest waves were calculated again with more k-points.", "The electrons are smeared by 0.15 eV, which weakens any anomaly that comes from the Fermi surface.", "The zone's boundary is listed only where a wave doubles the cell.", "In a metal an imaginary mode can depend on the functional: in our test on a compound without moments, one of about 70i cm⁻¹ in r²SCAN was a real 75 in PBEsol.", "The k-points can move a metal's low modes far: in our tests a denser mesh raised one by half in one metal, and made a large imaginary one real in another.", "The dispersion's lines are in the reciprocal axes of the conventional cell, and run from Γ up to the wave that doubles the primitive cell. A point with * is interpolated, which is least sure for the lowest branches, and can make a real mode imaginary.", "A negative frequency is an imaginary one.", "Wavevectors q are in the reciprocal axes of the conventional cell.", "Our tests of these vibrations against measurement had no crystal with a partly filled 4f shell in the core.", "The values leave out spin–orbit coupling.", "The remaining notes are on the crystal's structure and ground state.", "Tb is calculated as trivalent, with its 4f electrons held in the core, so their moment and levels are left out. Its PAW file is pslibrary's, regenerated with an added f projector that was set by agreement with VASP.", "The ground state's values with spin–orbit coupling are our DFT code's without it, plus the changes that VASP finds in r²SCAN, since our DFT code can't add it with our PAW files that hold 4f electrons in the core."], "caution": "Some of these results are doubtful; see the notes after them.", "values": {"has_imaginary_modes": true, "most_imaginary_frequency_cm-1": -10, "most_imaginary_at": "q = (1/2, 1/2, 0)", "highest_frequency_cm-1": 221, "optical_frequencies_at_gamma_cm-1": [72, 72, 106, 113, 113, 124, 143, 156, 159, 159, 161, 161, 176, 218, 218], "frequencies_at_zone_boundary_cm-1": {"q = (1/2, 1/2, 0)": [-10, 69, 72, 72, 72, 98, 100, 105, 128, 137, 138, 141, 159, 161, 176, 180, 202, 221], "q = (0, 0, 1)": [39, 39, 56, 56, 81, 87, 106, 117, 117, 151, 153, 159, 159, 162, 162, 173, 217, 217], "q = (1/2, 0, 1/2)": [75, 77, 98, 99, 107, 111, 114, 118, 122, 126, 128, 133, 138, 151, 167, 171, 178, 182]}, "dispersion_cm-1": {"(ζ, 0, 0)": {"ζ = 0": [0, 0, 0, 72, 72, 106, 113, 113, 124, 143, 156, 159, 159, 161, 161, 176, 218, 218], "ζ = 1/4*": [47, 54, 67, 78, 91, 93, 106, 114, 132, 142, 147, 150, 150, 154, 168, 178, 193, 194], "ζ = 1/2": [76, 76, 98, 98, 107, 112, 113, 118, 121, 126, 131, 133, 138, 150, 167, 172, 178, 182], "ζ = 3/4*": [52, 60, 62, 80, 95, 105, 110, 115, 121, 138, 148, 150, 151, 155, 167, 178, 193, 195], "ζ = 1": [39, 39, 56, 56, 81, 87, 106, 117, 117, 151, 153, 159, 159, 162, 162, 173, 217, 217]}, "(ζ, ζ, 0)": {"ζ = 0": [0, 0, 0, 72, 72, 106, 113, 113, 124, 143, 156, 159, 159, 161, 161, 176, 218, 218], "ζ = 1/8*": [23, 36, 57, 72, 83, 104, 106, 109, 130, 148, 151, 152, 154, 157, 165, 177, 194, 216], "ζ = 1/4": [42, 69, 73, 95, 96, 101, 102, 111, 122, 123, 141, 146, 149, 160, 168, 172, 177, 213], "ζ = 3/8*": [36, 69, 73, 83, 90, 93, 98, 104, 121, 126, 140, 151, 153, 162, 175, 179, 188, 216], "ζ = 1/2": [-10, 69, 72, 72, 72, 98, 100, 105, 128, 137, 138, 141, 159, 161, 176, 180, 202, 221]}, "(0, 0, ζ)": {"ζ = 0": [0, 0, 0, 72, 72, 106, 113, 113, 124, 143, 156, 159, 159, 161, 161, 176, 218, 218], "ζ = 1/4*": [12, 12, 23, 70, 70, 105, 114, 114, 120, 144, 155, 159, 159, 161, 161, 176, 218, 218], "ζ = 1/2": [24, 24, 45, 66, 66, 105, 112, 115, 115, 147, 153, 159, 159, 162, 162, 175, 218, 218], "ζ = 3/4*": [34, 34, 60, 60, 66, 100, 106, 116, 116, 150, 153, 159, 159, 162, 162, 173, 217, 217], "ζ = 1": [39, 39, 56, 56, 81, 87, 106, 117, 117, 151, 153, 159, 159, 162, 162, 173, 217, 217]}}, "density_of_states": {"bin_width_cm-1": 20, "percent_of_modes": [0, 2, 4, 11, 13, 16, 12, 18, 16, 4, 4, 0], "percent_imaginary": "<0.1"}, "mean_frequency_cm-1": null, "zero_point_energy_meV_per_atom": null, "vibrational_entropy_J_per_K_mol_atoms": null, "isochoric_heat_capacity_J_per_K_mol_atoms": null}, "structure": {"cell": {"a": 4.258, "c": 16.629}, "sites": [["Tb", "4e", 0, 0, 0.177], ["Zr", "4c", 0, 0.5, 0], ["Sb", "4e", 0, 0, 0.3675]], "relaxed_in": "r²SCAN+rVV10", "starting_structure": "a calculated one from the Materials Project"}, "ground_state": {"method": "r²SCAN+rVV10", "program": "our DFT code", "energy_above_hull_meV_per_atom": 0, "magnetic_order_without_4f_moments": "none"}, "notes_on_the_results": {"notes": ["There are imaginary modes at 2 of the 10 wavevectors that were calculated. The lowest calculated mode is 10i cm⁻¹ at q = (1/2, 1/2, 0). It has 100% of its kinetic energy on Zr, and moves the atoms mostly perpendicular to c. Zr moves furthest. So the crystal, as calculated, would probably distort at 0 K, unless zero-point motion prevents it. Heat can make such a structure stable, which harmonic phonons can't show.", "The sums over the modes don't count as values, since they need every mode to be real. With every imaginary mode taken as a real one of the same size, the sums over the zone give a mean frequency of 126 cm⁻¹, a zero-point energy of 23.4 meV per atom, and at 298 K an entropy of 39.6 and a heat capacity of 24.1 J/(K·mol of atoms)."]}, "run_times": {"this_property": ["Our DFT code, r²SCAN+rVV10 single point (6 atoms, 576 k-points): 26 s on 4 vCPUs (Intel Xeon).", "Our DFT code, r²SCAN+rVV10 single point, 46 runs: from 13 s (6 atoms, 1,600 k-points) to 9.7 min (24 atoms, 400 k-points) on 16 vCPUs, summing to 1.7 h.", "phonopy, phonon spectrum and thermal properties from given force constants (6 atoms): 2 s on 4 vCPUs (Intel Xeon).", "phonopy, phonon density of states from given force constants (6 atoms): 1 s on 4 vCPUs (Intel Xeon).", "phonopy, phonon dispersion from given force constants (6 atoms): 1 s on 4 vCPUs (Intel Xeon).", "Together these used 28 vCPU-hours."]}}